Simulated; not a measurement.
{"formula": "Mn3O4", "space_group": "I4_1/amd", "property": "orbital make-up of the electronic states", "method": {"name": "r²SCAN+U (U = 1.7 eV on Mn), with Löwdin's projections of the states", "program": "our DFT code", "known_error": "In our tests on eleven compounds of Cr to Ni, VASP's U, which acts on other orbitals than our DFT code's, gave the d states 1 to 9 points more of the valence edge, in one made the lowest empty state another band's, and moved the d states' centre up by up to 0.4 eV and the anion's p down by up to 0.6 in the five where those were compared, while another choice of orbitals often changes a share by 10 to 60% of itself."}, "notes": ["Our DFT code projects the states on free atoms' orbitals, made orthogonal by Löwdin's method, and our own script averages over energy, so counts and shares are approximate.", "A shell's centre is the mean energy of the middle 80% of its filled states, over all its element's atoms, and its marks are the means around their 10% and 90% points. Its count includes its share of the bonds, so a formally empty shell has one too.", "What a shell has below the lowest energy that is counted, as in the 2s bands of N, O and F, is left out, so its count can be short.", "Energies are from the valence-band top, and states are counted down to −12 eV. A shell may have gaps between its marks, so its centre is a mean and needn't be a level. Weight in a distant band can pull a mark far out, and the centre too.", "The U lowers the filled states of the shell that it acts on and raises the empty ones, so these figures depend on its size.", "The shares of the highest filled and the lowest empty state are means over any states that are degenerate with them. Those within 0.3 eV can differ, since a flatter band nearby can outweigh that state.", "The rest of the states lies in shells that aren't named, such as most elements' outer s, or in no orbital, as between the atoms. Most metals' empty p shells aren't projected on, so their neighbours' counts and shares take in part of that weight.", "The remaining notes are on the crystal's structure and ground state.", "In our tests on oxides, the gap in r²SCAN with a U missed measured ones by 0.5 eV on average, and was about as often too wide as too narrow.", "r²SCAN+U can choose the wrong magnetic order, or give one to a crystal that really has none."], "caution": "The crystal's structure or ground state is in some doubt; see the notes after the results.", "structure": {"origin_choice": 2, "cell": {"a": 5.78, "c": 9.48}, "sites": [["Mn", "4a", 0, 0.75, 0.125], ["Mn", "8d", 0, 0, 0.5], ["O", "16h", 0, 0.0277, 0.258]], "relaxed_in": "r²SCAN+U (U = 1.7 eV on Mn)", "starting_structure": "a measured one from the Crystallography Open Database"}, "values": {"filled_shells": {"Mn 3d": {"electrons_per_atom": 5.0, "centre_eV": -3.29, "lower_mark_eV": -5.8, "upper_mark_eV": -0.8}, "O 2p": {"electrons_per_atom": 5.1, "centre_eV": -3.82, "lower_mark_eV": -5.9, "upper_mark_eV": -1.3}}, "shares_within_0.3_eV_of_the_valence_band_top_percent": {"O 2p": 50, "Mn 3d": 47, "the rest": 3}, "shares_within_0.3_eV_of_the_conduction_band_bottom_percent": {"Mn 3d": 57, "O 2p": 32, "the rest": 10}, "shares_of_the_highest_filled_state_percent": {"O 2p": 54, "Mn 3d": 43, "the rest": 3}, "shares_of_the_lowest_empty_state_percent": {"Mn 3d": 57, "O 2p": 29, "the rest": 14}}, "ground_state": {"method": "r²SCAN+U", "program": "our DFT code", "energy_above_hull_meV_per_atom": 0, "magnetic_order": "antiferromagnetic"}, "notes_on_the_results": {"notes": ["The remaining notes are on the crystal's structure and ground state.", "In its magnetic order, a distortion strains the crystal by up to 0.4% and shifts atoms by up to 0.02 Å, which is averaged out in the structure that is given.", "The electrons with a U may settle in several states, and this is the lowest that a search found in this cell."]}, "run_times": {"this_property": ["Our DFT code, r²SCAN+U single point with density of states (14 atoms, 6×6×6 k-mesh, 12×12×12 k-mesh for the density of states, spin-polarised): 3.5 min on 16 vCPUs (Intel Xeon)."]}}